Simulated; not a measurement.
{"material": "amorphous Zn₀.₉Mg₀.₁O₁ on GaN", "family": "amorphous insulators on GaN and silicon carbide", "design": {"channel": "GaN", "host": "Zn", "guest": "Mg", "share": 0.1, "nitrogen": 0}, "what": "one cell of amorphous Zn₀.₉Mg₀.₁O₁", "formula": "Mg7Zn63O70", "method": "Quenched from the melt with the learned potential PET-MAD, which also gave the vibrations, and relaxed with its cell in r²SCAN (our DFT code). The gap with vibrations is from one snapshot, so its difference from the gap at rest is noisy. A gap is at Γ. It passes over one filled level for every 20 anions, and up to as many empty ones that are spread over fewer than ten atoms. The optical permittivity is from r²SCAN in VASP.", "check_against_measurements": {"summary": "Barriers for holes were compared with 18 photoemission values from three groups, mostly of simple oxides on GaN. A change of insulator within one group's values was 0.63 eV off, against 1.03 eV for predicting no change, but among the metal oxides alone it was hardly better than predicting no change. Barriers for electrons failed the same check (1.6 eV off, no better than no change), and oxynitrides, the interface's own dipole and the other properties are unchecked.", "properties": {"barrier for holes": {"bar": "missed, with an error in a change of 0.63 eV, where 0.5 was allowed and predicting no change gives 1.03", "least_change_taken_as_resolved": "0.65 eV"}}, "failed": {"barrier for electrons": "an error in a change of 1.63 eV, against a bar of 0.50 and 1.60 for predicting no change"}}, "known_limit": "Against 12 measured cases on GaN and SiC, ten of this method's conduction edges were within about 0.8 eV, as often high as low. MgO's was about 3 eV too low, and that of an oxide of Al and Ti 1.5 eV too high. So a change in the barrier for electrons between insulators was no better than predicting none.", "caveats": ["By our own rule, a cell is partly crystallised if its cations' strongest Bragg peak is over half a perfect crystal's. Glassy ones have 0.15 to 0.4 of it, and some lie between.", "The hybrid's gaps of these glasses can miss those of real films by about 2 eV either way. Silica's is 9.9 eV against a measured 8.9 (Afanas'ev and Stesmans, 2000), and MgO's barriers on GaN are 2.3 eV for holes and 0.1 for electrons, against a measured 1.2 and 2.8 (Supardan and colleagues, 2019)."], "quench_ps": 15.3, "partly_crystallised": false, "density_g_cm3": 5.041, "optical_permittivity_zz": 3.996, "gap_ev": {"r2scan": 1.322, "hse06": 2.494, "dielectric_dependent_pbe0": 3.218, "dielectric_dependent_pbe0_with_vibrations": 3.07}, "cations": {"Mg": {"anions_around": 4.571, "median_bond_angstrom": 2.0}, "Zn": {"anions_around": 3.905, "median_bond_angstrom": 1.977}}, "largest_force_left_ev_angstrom": 0.02, "structure_from_learned_potential": {"lattice_angstrom": [[12.122, 0.0, 0.0], [0.0, 12.122, 0.0], [0.0, 0.0, 12.122]], "sites_fractional": [["O", 0.2752, 0.1581, 0.2094], ["Zn", 0.2899, 0.438, 0.4543], ["Zn", 0.0676, 0.7825, 0.2795], ["Mg", 0.8395, 0.9374, 0.9091], ["Zn", 0.2409, 0.6023, 0.9748], ["Zn", 0.9618, 0.109, 0.8594], ["Mg", 0.8341, 0.2516, 0.4872], ["Zn", 0.4551, 0.9984, 0.4434], ["O", 0.5077, 0.276, 0.7446], ["O", 0.5757, 0.6288, 0.3858], ["O", 0.4428, 0.6311, 0.1674], ["O", 0.7667, 0.2773, 0.643], ["O", 0.7799, 0.601, 0.789], ["O", 0.4977, 0.7634, 0.8785], ["Zn", 0.5954, 0.8845, 0.8146], ["Zn", 0.9372, 0.3081, 0.1621], ["Zn", 0.2046, 0.4003, 0.162], ["Zn", 0.9679, 0.0519, 0.3544], ["O", 0.3638, 0.2238, 0.9509], ["O", 0.6909, 0.9094, 0.938], ["Zn", 0.5762, 0.7921, 0.379], ["Zn", 0.7097, 0.412, 0.5467], ["O", 0.5415, 0.2537, 0.2933], ["O", 0.2897, 0.6653, 0.7582], ["Zn", 0.6599, 0.7941, 0.0479], ["Mg", 0.1368, 0.698, 0.7841], ["O", 0.9815, 0.4558, 0.7414], ["O", 0.5614, 0.971, 0.3222], ["O", 0.3001, 0.0318, 0.4158], ["Zn", 0.6692, 0.3473, 0.2442], ["Zn", 0.1698, 0.9528, 0.4729], ["Mg", 0.61, 0.6111, 0.226], ["O", 0.1623, 0.3899, 0.8786], ["O", 0.527, 0.8807, 0.0701], ["Zn", 0.0788, 0.2692, 0.9432], ["O", 0.31, 0.9929, 0.9287], ["Zn", 0.5197, 0.2582, 0.4557], ["O", 0.3462, 0.5909, 0.4857], ["O", 0.8791, 0.0687, 0.9945], ["O", 0.9547, 0.373, 0.4666], ["O", 0.0912, 0.634, 0.9205], ["Zn", 0.2817, 0.1872, 0.39], ["O", 0.8636, 0.9443, 0.2923], ["O", 0.1962, 0.802, 0.5337], ["Zn", 0.6547, 0.1761, 0.7334], ["Zn", 0.2291, 0.8197, 0.1196], ["O", 0.9055, 0.792, 0.9001], ["O", 0.2194, 0.4673, 0.3175], ["Zn", 0.4467, 0.7438, 0.0499], ["Zn", 0.9448, 0.0192, 0.6127], ["O", 0.7637, 0.5596, 0.5706], ["Zn", 0.0784, 0.4036, 0.3618], ["Zn", 0.0471, 0.7384, 0.5379], ["Zn", 0.3621, 0.8542, 0.8692], ["O", 0.386, 0.5175, 0.9403], ["O", 0.3079, 0.1469, 0.6916], ["O", 0.1795, 0.552, 0.1152], ["Zn", 0.3068, 0.3748, 0.951], ["Zn", 0.4753, 0.8217, 0.6179], ["Zn", 0.1304, 0.3929, 0.7158], ["O", 0.5092, 0.5702, 0.6926], ["Mg", 0.6159, 0.0327, 0.0182], ["Zn", 0.4485, 0.0591, 0.6676], ["Zn", 0.6588, 0.6318, 0.7022], ["O", 0.9815, 0.7235, 0.4003], ["Zn", 0.1484, 0.9566, 0.9259], ["O", 0.9268, 0.1222, 0.4921], ["O", 0.4925, 0.1122, 0.1104], ["O", 0.7851, 0.3167, 0.1167], ["Mg", 0.3408, 0.0755, 0.0658], ["O", 0.5816, 0.0335, 0.7489], ["O", 0.5504, 0.4013, 0.5362], ["Zn", 0.0159, 0.5565, 0.1333], ["Zn", 0.4324, 0.6268, 0.8302], ["O", 0.9764, 0.7129, 0.1597], ["Zn", 0.2984, 0.126, 0.8465], ["Mg", 0.8928, 0.5745, 0.6792], ["O", 0.7104, 0.0491, 0.1537], ["Zn", 0.8599, 0.4533, 0.3538], ["O", 0.7766, 0.573, 0.29], ["Zn", 0.4994, 0.5434, 0.4858], ["O", 0.7299, 0.6519, 0.0556], ["O", 0.7221, 0.7986, 0.4504], ["O", 0.3205, 0.9425, 0.1615], ["Zn", 0.8749, 0.8385, 0.4115], ["O", 0.0536, 0.2544, 0.6659], ["O", 0.907, 0.5182, 0.0114], ["O", 0.2303, 0.7463, 0.2782], ["O", 0.0931, 0.9494, 0.3314], ["Zn", 0.3048, 0.7437, 0.4272], ["Zn", 0.0486, 0.2391, 0.5097], ["Zn", 0.2301, 0.0004, 0.27], ["O", 0.0937, 0.2989, 0.0992], ["O", 0.3754, 0.9077, 0.7042], ["O", 0.2632, 0.42, 0.6303], ["Zn", 0.6008, 0.119, 0.2399], ["Zn", 0.7112, 0.9225, 0.2581], ["Zn", 0.4199, 0.2472, 0.1817], ["O", 0.3574, 0.3758, 0.1183], ["O", 0.1108, 0.0074, 0.6092], ["Zn", 0.4652, 0.4915, 0.0854], ["Zn", 0.7623, 0.4798, 0.0741], ["Zn", 0.736, 0.6355, 0.433], ["Zn", 0.5251, 0.4186, 0.6999], ["O", 0.6731, 0.7728, 0.2241], ["O", 0.6559, 0.177, 0.9154], ["Zn", 0.9657, 0.8348, 0.7507], ["Zn", 0.0228, 0.7606, 0.0065], ["Zn", 0.0149, 0.4936, 0.8955], ["Zn", 0.9018, 0.3152, 0.7296], ["O", 0.9633, 0.1565, 0.2286], ["O", 0.5111, 0.1172, 0.5301], ["Zn", 0.5114, 0.228, 0.9049], ["O", 0.4423, 0.8302, 0.4641], ["Zn", 0.8227, 0.6952, 0.1939], ["O", 0.9199, 0.2641, 0.8833], ["Zn", 0.1443, 0.1299, 0.7004], ["Zn", 0.7469, 0.8391, 0.6032], ["O", 0.1267, 0.8598, 0.7976], ["Zn", 0.4697, 0.9393, 0.2], ["Zn", 0.2858, 0.603, 0.229], ["Zn", 0.3127, 0.5744, 0.6403], ["O", 0.0989, 0.8904, 0.0586], ["O", 0.6133, 0.4639, 0.1455], ["Zn", 0.8265, 0.6518, 0.9266], ["O", 0.3599, 0.2963, 0.4693], ["O", 0.011, 0.6881, 0.68], ["Zn", 0.1187, 0.189, 0.2168], ["O", 0.1327, 0.2433, 0.377], ["Zn", 0.8727, 0.0501, 0.1501], ["O", 0.2978, 0.7527, 0.9917], ["Zn", 0.3575, 0.2842, 0.633], ["O", 0.125, 0.1212, 0.87], ["O", 0.8965, 0.8682, 0.5808], ["O", 0.9043, 0.9952, 0.7672], ["Zn", 0.2195, 0.8905, 0.6721], ["O", 0.6205, 0.7922, 0.6769], ["O", 0.9778, 0.442, 0.2418], ["O", 0.7399, 0.3428, 0.3928], ["Zn", 0.7945, 0.2185, 0.9855]]}, "structure_after_r2scan": {"lattice_angstrom": [[12.115, -0.05, 0.046], [-0.05, 12.133, 0.265], [0.046, 0.265, 12.128]], "sites_fractional": [["O", 0.273, 0.1566, 0.2044], ["Zn", 0.289, 0.4361, 0.4557], ["Zn", 0.0662, 0.7808, 0.2789], ["Mg", 0.8438, 0.9359, 0.9103], ["Zn", 0.2439, 0.6036, 0.9758], ["Zn", 0.9608, 0.1123, 0.8574], ["Mg", 0.8303, 0.2498, 0.4919], ["Zn", 0.4553, 0.9962, 0.4436], ["O", 0.5049, 0.2784, 0.7463], ["O", 0.5752, 0.6339, 0.386], ["O", 0.4423, 0.6298, 0.1695], ["O", 0.7659, 0.2762, 0.6466], ["O", 0.7805, 0.6046, 0.7894], ["O", 0.4959, 0.7643, 0.8782], ["Zn", 0.5978, 0.8852, 0.8151], ["Zn", 0.9357, 0.3098, 0.1593], ["Zn", 0.2068, 0.4004, 0.1635], ["Zn", 0.9671, 0.054, 0.3542], ["O", 0.362, 0.2257, 0.9504], ["O", 0.6941, 0.9092, 0.9364], ["Zn", 0.5716, 0.7944, 0.3882], ["Zn", 0.7065, 0.4127, 0.5453], ["O", 0.5409, 0.2455, 0.2918], ["O", 0.2902, 0.6659, 0.7509], ["Zn", 0.6632, 0.7936, 0.0491], ["Mg", 0.139, 0.6999, 0.7833], ["O", 0.982, 0.4564, 0.7398], ["O", 0.5598, 0.9609, 0.3218], ["O", 0.3014, 0.0311, 0.4137], ["Zn", 0.667, 0.3464, 0.2469], ["Zn", 0.1664, 0.9546, 0.4711], ["Mg", 0.6101, 0.6124, 0.2278], ["O", 0.1635, 0.3914, 0.8757], ["O", 0.5273, 0.8792, 0.0671], ["Zn", 0.0806, 0.2679, 0.944], ["O", 0.3106, 0.9963, 0.929], ["Zn", 0.5208, 0.2585, 0.4547], ["O", 0.3423, 0.5904, 0.4829], ["O", 0.8789, 0.0661, 0.9935], ["O", 0.9516, 0.3697, 0.4651], ["O", 0.0943, 0.6324, 0.9213], ["Zn", 0.2804, 0.1864, 0.3943], ["O", 0.8646, 0.9461, 0.2919], ["O", 0.1959, 0.8047, 0.5366], ["Zn", 0.6562, 0.1787, 0.7403], ["Zn", 0.2315, 0.8205, 0.1199], ["O", 0.9091, 0.7916, 0.9017], ["O", 0.2196, 0.4642, 0.3181], ["Zn", 0.4477, 0.7424, 0.0482], ["Zn", 0.9447, 0.02, 0.6127], ["O", 0.7624, 0.5583, 0.5723], ["Zn", 0.0769, 0.4011, 0.3596], ["Zn", 0.0476, 0.74, 0.5395], ["Zn", 0.3637, 0.8606, 0.8721], ["O", 0.387, 0.5205, 0.941], ["O", 0.3072, 0.1465, 0.6897], ["O", 0.1818, 0.5536, 0.1177], ["Zn", 0.3072, 0.3771, 0.9508], ["Zn", 0.4689, 0.8145, 0.6277], ["Zn", 0.129, 0.3906, 0.714], ["O", 0.5096, 0.5735, 0.6901], ["Mg", 0.6187, 0.031, 0.0149], ["Zn", 0.4494, 0.0593, 0.6683], ["Zn", 0.6596, 0.633, 0.7017], ["O", 0.9808, 0.7218, 0.404], ["Zn", 0.1494, 0.9573, 0.9235], ["O", 0.9237, 0.1221, 0.4894], ["O", 0.4929, 0.1106, 0.1077], ["O", 0.7821, 0.3165, 0.1161], ["Mg", 0.3398, 0.0776, 0.0639], ["O", 0.5766, 0.0393, 0.7599], ["O", 0.5468, 0.4021, 0.5368], ["Zn", 0.0181, 0.5541, 0.1293], ["Zn", 0.431, 0.631, 0.8259], ["O", 0.9793, 0.7088, 0.1605], ["Zn", 0.2983, 0.1327, 0.8452], ["Mg", 0.8919, 0.5767, 0.6796], ["O", 0.7106, 0.0467, 0.1515], ["Zn", 0.858, 0.4505, 0.3537], ["O", 0.775, 0.5713, 0.2942], ["Zn", 0.4961, 0.5472, 0.4882], ["O", 0.7311, 0.648, 0.0538], ["O", 0.7227, 0.7996, 0.4487], ["O", 0.3214, 0.9421, 0.1621], ["Zn", 0.8783, 0.8391, 0.4132], ["O", 0.0517, 0.2538, 0.6643], ["O", 0.909, 0.5162, 0.0095], ["O", 0.2287, 0.7453, 0.2803], ["O", 0.0918, 0.9499, 0.3304], ["Zn", 0.3014, 0.7467, 0.4284], ["Zn", 0.0467, 0.2362, 0.509], ["Zn", 0.2316, 0.0008, 0.2688], ["O", 0.0939, 0.3042, 0.0971], ["O", 0.375, 0.9094, 0.7067], ["O", 0.2637, 0.4183, 0.6289], ["Zn", 0.6028, 0.1173, 0.234], ["Zn", 0.7121, 0.9182, 0.2601], ["Zn", 0.4197, 0.2429, 0.1804], ["O", 0.3578, 0.3737, 0.1172], ["O", 0.1116, 0.0111, 0.606], ["Zn", 0.4645, 0.493, 0.0885], ["Zn", 0.7606, 0.48, 0.074], ["Zn", 0.7367, 0.6376, 0.4323], ["Zn", 0.5241, 0.4217, 0.6999], ["O", 0.6835, 0.7714, 0.2166], ["O", 0.6574, 0.1806, 0.9164], ["Zn", 0.967, 0.8356, 0.7507], ["Zn", 0.0281, 0.7581, 0.0057], ["Zn", 0.0175, 0.4927, 0.8933], ["Zn", 0.9013, 0.3164, 0.7291], ["O", 0.9631, 0.1562, 0.2235], ["O", 0.5138, 0.1124, 0.5275], ["Zn", 0.5111, 0.2267, 0.9077], ["O", 0.4384, 0.8279, 0.4735], ["Zn", 0.8257, 0.6911, 0.1907], ["O", 0.9218, 0.2651, 0.8846], ["Zn", 0.1439, 0.1289, 0.6991], ["Zn", 0.7449, 0.841, 0.5999], ["O", 0.1282, 0.8607, 0.798], ["Zn", 0.4717, 0.9378, 0.1956], ["Zn", 0.284, 0.6037, 0.2327], ["Zn", 0.3068, 0.5736, 0.6376], ["O", 0.0995, 0.8881, 0.0585], ["O", 0.6118, 0.4661, 0.1507], ["Zn", 0.8298, 0.6511, 0.9256], ["O", 0.3607, 0.2945, 0.4687], ["O", 0.0111, 0.6902, 0.6841], ["Zn", 0.1184, 0.1898, 0.2152], ["O", 0.1315, 0.2395, 0.3756], ["Zn", 0.8756, 0.046, 0.1492], ["O", 0.2979, 0.7548, 0.9924], ["Zn", 0.3623, 0.2854, 0.6331], ["O", 0.1248, 0.1227, 0.8695], ["O", 0.8953, 0.8702, 0.5812], ["O", 0.9076, 0.9974, 0.7677], ["Zn", 0.2208, 0.8946, 0.6708], ["O", 0.6196, 0.7955, 0.6785], ["O", 0.9752, 0.439, 0.2408], ["O", 0.733, 0.3388, 0.397], ["Zn", 0.7956, 0.2186, 0.9882]]}, "run_times": ["r²SCAN and HSE06 on the channel's crystal in our DFT code (4 atoms): 11 s on 16 vCPUs (Intel Xeon).", "melt, quench and vibrations of the glass with PET-MAD, 6 runs (140 atoms): 2,231 to 3,985 s each on 4 vCPUs (AMD EPYC).", "r²SCAN relaxation of the glass in our DFT code, 6 runs (140 atoms): 378 to 1,699 s each on 16 vCPUs (Intel Xeon).", "levels of the glass in our DFT code, once with HSE06 and twice with dielectric-dependent PBE0, 6 runs (140 atoms): 658 to 1,449 s each on 16 vCPUs (Intel Xeon).", "melt and quench of the insulator on the channel with PET-MAD, 10 runs (323 atoms): 1,175 to 2,957 s each on 16 vCPUs (AMD EPYC, Intel Xeon).", "r²SCAN relaxation of the stack in our DFT code, 10 runs (413 atoms): 501 to 1,701 s each on 16 vCPUs (Intel Xeon)."]}